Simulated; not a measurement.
{"formula": "C14H9Cl2NO", "space_group": "P2_1", "property": "effective masses", "method": {"name": "r²SCAN+rVV10 without spin–orbit coupling or phonons, as the bare bands' conductivity masses, averaged over each edge's carriers at 300 K", "program": "The DFT code and BoltzTraP2 26.3.1"}, "notes": ["A carrier's mass is the harmonic mean over directions.", "The distance to the next band is the least at one k-point, among the states within 0.1 eV of the edge.", "A density-of-states mass gives the effective density of states at 300 K, and can lie under the conductivity mass where a band isn't parabolic.", "Values are capped at 50 mₑ. A heavier mass is only rough, and the interpolation's noise can make it far too light.", "Coordinates of k are in the reciprocal axes of the conventional cell.", "The remaining notes are on the crystal's structure and ground state.", "In a crystal of molecules, the gap in r²SCAN+rVV10 was typically 35 to 45% narrower than by G₀W₀ in our tests."], "values": {"electron_mass_mₑ": 4.8, "electron_masses_by_direction_mₑ": {"at 16° from [101]": 3.3, "along b": 6.0, "at 8° from [10−1]": 6.3}, "electron_density_of_states_mass_mₑ": 6.1, "effective_density_of_conduction_states_at_300_K_per_cm3": 3.8e+20, "conduction_bottom_at": "near k = (0, 0.27, 0)", "distance_to_the_next_conduction_band_eV": 0.0, "hole_mass_mₑ": "over 50", "hole_masses_by_direction_mₑ": {"at 12° from a": 43, "along b": "over 50", "at 12° from the normal to the ab plane": "over 50"}, "hole_density_of_states_mass_mₑ": 22, "effective_density_of_valence_states_at_300_K_per_cm3": 2.6e+21, "valence_top_at": "zone-boundary point k = (0, 0, 0.5)", "distance_to_the_next_valence_band_eV": 0.0}, "structure": {"cell": {"a": 7.018, "b": 7.932, "c": 10.768, "beta": 104.8}, "sites": [["C", "2a", 0.0119, 0, 0.4929], ["C", "2a", 0.0388, 0.4625, 0.3938], ["C", "2a", 0.1184, 0.4603, 0.6237], ["C", "2a", 0.1845, 0.9533, 0.9745], ["C", "2a", 0.1863, 0.1295, 0.9764], ["C", "2a", 0.2196, 0.3903, 0.3956], ["C", "2a", 0.301, 0.3858, 0.6292], ["C", "2a", 0.3154, 0.8673, 0.0712], ["C", "2a", 0.3166, 0.216, 0.0749], ["C", "2a", 0.35, 0.3547, 0.5131], ["C", "2a", 0.3464, 0.6833, 0.0972], ["C", "2a", 0.4475, 0.9568, 0.1682], ["C", "2a", 0.4507, 0.1311, 0.1731], ["C", "2a", 0.4861, 0.1762, 0.7818], ["H", "2a", 0.0672, 0.9909, 0.6961], ["H", "2a", 0.0829, 0.884, 0.8987], ["H", "2a", 0.0887, 0.2005, 0.9002], ["H", "2a", 0.1533, 0.0559, 0.4957], ["H", "2a", 0.2175, 0.6209, 0.116], ["H", "2a", 0.2629, 0.3635, 0.3082], ["H", "2a", 0.3179, 0.3524, 0.0747], ["H", "2a", 0.3864, 0.6138, 0.0199], ["H", "2a", 0.4472, 0.7003, 0.7516], ["O", "2a", 0.4102, 0.0524, 0.7235], ["N", "2a", 0.4338, 0.3422, 0.7464], ["Cl", "2a", 0.0512, 0.5024, 0.7647], ["Cl", "2a", 0.42, 0.7752, 0.4826]], "relaxed_in": "r²SCAN+rVV10", "starting_structure": "a measured one from the Crystallography Open Database"}, "ground_state": {"method": "r²SCAN+rVV10", "program": "dft", "energy_above_hull_meV_per_atom": 269, "magnetic_order": "none"}, "notes_on_the_results": {"notes": ["Holes, whose edge lies at the zone-boundary point k = (0, 0, 0.5): 42.7 mₑ at 12° from a, 61 along b and 160 at 12° from the normal to the ab plane, with a harmonic mean of 65. Their density-of-states mass, with all bands and valleys, is 22.1 mₑ. At the edge's own wavevector, the next band lies 0.02 eV lower. Among the states within 0.1 eV of the edge, that vertical distance falls to zero."], "on_the_method": {"known_error": "We have no test on crystals of molecules or on bands as narrow as its electrons' and holes', whose masses depend strongly on the functional, and whose real carriers often hop as small polarons."}}, "run_times": {"this_property": ["r²SCAN+rVV10 single point with band energies, 6 runs (54 atoms, 24 k-points): from 12 s (bands at 2 k-points) to 2.7 min (bands at 320 k-points) on 16 vCPUs, summing to 7.7 min.", "BoltzTraP2, band interpolation and Boltzmann transport (54 atoms, 10 bands, 324 irreducible k-points): 4 s on 4 vCPUs (Intel Xeon).", "Together these used 2.1 vCPU-hours."]}}